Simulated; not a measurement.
{"formula": "Sc2NiRhAl4", "space_group": "Amm2", "property": "relaxed structure and formation energy", "method": {"name": "r²SCAN", "program": "dft", "known_error": "On alloys and other crystals with few anions or none in our tests, it missed measured formation enthalpies by 0.05 eV per atom and volumes by 1.5% on average. Its competing phases and elements may have used any of our builds. Put on one zero, their energies agreed within 0.13 meV per atom in nine of ten, but about one magnetic run in fifty ended in another state."}, "notes": ["A learned potential took the relaxation's first steps, and DFT finished it. No distortion of lower symmetry was looked for, except any that an order of spins or orbitals brings, so the crystal may be unstable against one.", "The hull is built from a list of measured and predicted phases of these elements, in the same method. Most of those were relaxed by a learned potential and then loosely by DFT, which in a few left the potential's cell as it was.", "In our tests the cohesive energies of 22 transition metals missed by 0.4 eV per atom on average, and a compound carries its elements' errors in proportion.", "The states at the Fermi level are averaged over about 0.1 eV.", "A label such as Sc1 counts that element's sites, in the structure's order.", "The formation energy is relative to hcp Sc (ferromagnetic in r²SCAN, unlike the real metal; the moments lower that metal by about 40 meV per Sc atom), ferromagnetic fcc Ni, fcc Rh and fcc Al.", "Our list of phases has no other structure of this formula, so none was compared."], "values": {"formation_energy_eV_per_atom": -0.774, "energy_above_hull_meV_per_atom": 27, "cohesive_energy_eV_per_atom": 4.84, "band_gap_eV": 0.0, "states_at_fermi_level_per_eV_per_atom": 0.57, "unenhanced_sommerfeld_coefficient_mJ_per_K2_per_mol_of_atoms": 1.35, "density_g_per_cm3": 4.55, "volume_Å3_per_atom": 16.41, "magnetic_order": "none", "dimensions_of_bonding": 3, "is_polar": true, "nearest_neighbours_Å": {"Ni–Al": 2.43, "Rh–Al": 2.5, "Sc–Ni": 2.63, "Sc–Rh": 2.65}, "neighbours": {"Sc1": "3 Ni (1 at 2.63 and 2 at 2.93 Å), 10 Al (4 at 2.96, 2 at 3.03 and 4 at 3.15 Å) and 2 Sc at 3.65 Å", "Sc2": "3 Rh (1 at 2.65 and 2 at 2.92 Å), 10 Al (4 at 3.01, 2 at 3.04 and 4 at 3.20 Å) and 2 Sc at 3.65 Å", "Ni": "6 Al (2 at 2.43 and 4 at 2.48 Å) and 3 Sc (1 at 2.63 and 2 at 2.93 Å)", "Rh": "6 Al (2 at 2.50 and 4 at 2.53 Å) and 3 Sc (1 at 2.65 and 2 at 2.92 Å)", "Al1": "2 Ni at 2.48 Å, 1 Rh at 2.50 Å, 4 Al (1 at 2.62, 1 at 2.88 and 2 at 2.90 Å) and 5 Sc (2 at 3.01, 1 at 3.03 and 2 at 3.15 Å)", "Al2": "1 Ni at 2.43 Å, 2 Rh at 2.53 Å, 4 Al (1 at 2.80, 1 at 2.88 and 2 at 2.90 Å) and 5 Sc (2 at 2.96, 1 at 3.04 and 2 at 3.20 Å)"}, "lowest_mixture_of_other_formulas": [{"formula": "ScNiAl2", "space_group": "Cmcm", "share_of_atoms": 0.5, "formation_energy_eV_per_atom": -0.686, "structure_is_from": "the Materials Project"}, {"formula": "Sc6Rh5Al7", "space_group": "P6_3/mcm", "share_of_atoms": 0.281, "formation_energy_eV_per_atom": -0.96, "structure_is_by_analogy": true}, {"formula": "Sc2Rh3Al9", "space_group": "C2/c", "share_of_atoms": 0.219, "formation_energy_eV_per_atom": -0.859, "structure_is_from": "Alexandria"}], "energy_above_that_mixture_meV_per_atom": 27}, "structure": {"cell": {"a": 6.826, "b": 4.045, "c": 9.512}, "sites": [["Sc", "2a", 0, 0, 0], ["Sc", "2b", 0.5, 0, 0.1347], ["Ni", "2a", 0, 0, 0.2767], ["Rh", "2b", 0.5, 0, 0.8556], ["Al", "4c", 0.1918, 0, 0.7128], ["Al", "4c", 0.2949, 0, 0.4188]], "relaxed_in": "r²SCAN", "before_relaxation": {"source": "a calculated one from the Open Quantum Materials Database", "space_group": "Amm2", "cell": {"a": 6.808, "b": 4.081, "c": 9.547}, "sites": [["Sc", "2a", 0, 0, 0], ["Sc", "2b", 0.5, 0, 0.1384], ["Ni", "2a", 0, 0, 0.2769], ["Rh", "2b", 0.5, 0, 0.8587], ["Al", "4c", 0.1932, 0, 0.712], ["Al", "4c", 0.2949, 0, 0.4234]]}}, "notes_on_the_results": {"notes": ["No lower state came from starting with parallel or opposed spins."]}, "run_times": {"relaxation_and_ground_state": ["The learned potential PET-OMat, first guess at the structure, which DFT may not use (8 atoms): 12 s on 4 vCPUs (AMD EPYC).", "r²SCAN single point, 8 runs (8 atoms): from 9 s (240 k-points, light settings) to 21 s (800 k-points) on 4 vCPUs (AMD EPYC), summing to 2.0 min.", "r²SCAN single point, 4 runs (16 atoms, spin-polarised, light settings): from 12 s to 20 s (both of those: 120 k-points) on 16 vCPUs (AMD EPYC), summing to 62 s.", "r²SCAN relaxation (8 atoms, 288 k-points, 6 steps): 12 s on 16 vCPUs (AMD EPYC).", "r²SCAN single point with band energies (8 atoms, 320 k-points, bands at 295 k-points): 11 s on 16 vCPUs (AMD EPYC).", "Together these used 32 vCPU-minutes."]}}